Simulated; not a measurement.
{"material": "amorphous Hf₀.₆Ta₀.₄O₂.₂ on InP", "family": "amorphous insulators on silicon, germanium and other cubic channels", "design": {"channel": "InP", "host": "Hf", "guest": "Ta", "share": 0.4, "nitrogen": 0}, "what": "one periodic stack of amorphous Hf₀.₆Ta₀.₄O₂.₂ and InP(001), with two interfaces", "formula": "Hf27In48Ta18O111P40", "method": "A stack is periodic, with two abrupt interfaces on InP(001), and has no native oxide, interlayer, hydrogen or fixed charge. Both of the channel's faces end in In. The insulator has just enough extra anions to take the electrons of the faces' cut bonds. The insulator was melted and quenched between the faces by the learned potential PET-MAD, with every mass set to 25 u, under restraints that keep the channel whole, its back bonds free of anions, the anions apart and the film unpolarised. Then r²SCAN relaxed it for up to about eight steps at one k-point, with the channel's inner planes held, and lined up the two sides by the potentials at their atoms. The insulator's edges are medians over 6 cells of the glass alone, which PET-MAD quenched and r²SCAN relaxed. They are from PBE0 with 1/ε∞ of exact exchange, in one snapshot of PET-MAD's zero-point and 300 K vibrations. The channel's edges are HSE06's at r²SCAN's lattice, with the valence edge raised as spin–orbit coupling raises r²SCAN's. The code is our DFT code, but for the channel's lattice and spin–orbit shift and the glass's ε∞, which are VASP's.", "check_against_measurements": {"summary": "This method failed its check, against internal photoemission from one group on 12 channels and photoemission from seven groups on silicon. Between channels, a change in the insulator's conduction edge over the channel's valence edge was 0.68 eV off (root mean square), where 0.5 was allowed and predicting no change gives 0.70. A change of insulator was 0.69 eV off for electrons, against 0.64, and 0.87 for holes, against 0.92. Without silica, both were about twice as far off as predicting no change. Against internal photoemission, the conduction edges of insulators other than silica lay 0.5 eV too low on silicon, on average, and 0.5 eV too high on germanium. Barriers for holes were 0.7 eV too high on average, and Al₂O₃'s and HfO₂'s on silicon 0.9 to 2.3 eV too high. Nine of the alloy channels weren't compared, SiGe among them. The channel's gap, which the barrier for electrons subtracts, is unchecked, as are the density, the permittivity and the bonds.", "properties": {}}, "caveats": ["The potential feels no long-range field, and it sets where the ions near the interface end up, and so the interface's dipole. Melting eight pairs again in r²SCAN moved their mean barriers by up to 0.7 eV, and the standard errors leave that out.", "A stack has a gap if r²SCAN gives it over 0.3 eV at its one k-point. The others are averaged in, and the mean is unsound if they are the majority.", "By our own rule, a cell is partly crystallised if its cations' strongest Bragg peak is over half a perfect crystal's. Glassy ones have 0.15 to 0.4 of it, and some lie between.", "The hybrid's gaps of these glasses can miss those of real films by about 2 eV either way. Silica's is 9.9 eV against a measured 8.9 (Afanas'ev and Stesmans, 2000)."], "this_stack": {"electron_barrier_ev": 2.408, "hole_barrier_ev": 2.173, "r2scan_gap_at_one_k_point_ev": 1.879}, "mean_of_all_stacks": {"electron_barrier_ev": 2.285, "hole_barrier_ev": 2.296, "percent_with_a_gap": 100.0}, "partly_crystallised": false, "strongest_bragg_peak_of_the_cations": 0.169, "mean_atom_of_the_channel_faces": {"bonds_to_insulator_anions": 2.375, "bonds_to_insulator_cations": 0.125, "bonds_along_the_face": 0.0, "share_with_under_four_bonds": 0.0}, "largest_force_left_ev_angstrom": 0.418, "quench_ps": 14.1, "structure_from_learned_potential": {"lattice_angstrom": [[11.81, 0.0, 0.0], [0.0, 11.81, 0.0], [0.0, 0.0, 33.236]], "sites_fractional": [["In", 0.9881, 0.9767, 0.4338], ["In", 0.2681, 0.2535, 0.4461], ["In", 0.0067, 0.502, 0.4338], ["In", 0.2537, 0.7111, 0.4464], ["In", 0.5517, 0.0318, 0.4536], ["In", 0.7948, 0.262, 0.4469], ["In", 0.5091, 0.481, 0.4482], ["In", 0.7382, 0.7401, 0.4358], ["P", 0.1378, 0.3689, 0.3982], ["P", 0.3931, 0.1194, 0.4061], ["P", 0.143, 0.8619, 0.4026], ["P", 0.3903, 0.6119, 0.4017], ["P", 0.6412, 0.3679, 0.4032], ["P", 0.8844, 0.1273, 0.3961], ["P", 0.6167, 0.883, 0.4007], ["P", 0.8768, 0.6256, 0.3947], ["In", 0.0072, 0.2535, 0.3536], ["In", 0.2594, 0.0024, 0.3585], ["In", 0.0062, 0.7539, 0.3545], ["In", 0.2537, 0.5016, 0.3549], ["In", 0.5053, 0.2503, 0.3579], ["In", 0.7486, 0.0009, 0.3554], ["In", 0.4989, 0.752, 0.3559], ["In", 0.7474, 0.4968, 0.3548], ["P", 0.125, 0.125, 0.3109], ["P", 0.375, 0.375, 0.3109], ["P", 0.125, 0.625, 0.3109], ["P", 0.375, 0.875, 0.3109], ["P", 0.625, 0.125, 0.3109], ["P", 0.875, 0.375, 0.3109], ["P", 0.625, 0.625, 0.3109], ["P", 0.875, 0.875, 0.3109], ["In", 0.0, 0.0, 0.2665], ["In", 0.25, 0.25, 0.2665], ["In", 0.0, 0.5, 0.2665], ["In", 0.25, 0.75, 0.2665], ["In", 0.5, 0.0, 0.2665], ["In", 0.75, 0.25, 0.2665], ["In", 0.5, 0.5, 0.2665], ["In", 0.75, 0.75, 0.2665], ["P", 0.125, 0.375, 0.2221], ["P", 0.375, 0.125, 0.2221], ["P", 0.125, 0.875, 0.2221], ["P", 0.375, 0.625, 0.2221], ["P", 0.625, 0.375, 0.2221], ["P", 0.875, 0.125, 0.2221], ["P", 0.625, 0.875, 0.2221], ["P", 0.875, 0.625, 0.2221], ["In", 0.0, 0.25, 0.1777], ["In", 0.25, 0.0, 0.1777], ["In", 0.0, 0.75, 0.1777], ["In", 0.25, 0.5, 0.1777], ["In", 0.5, 0.25, 0.1777], ["In", 0.75, 0.0, 0.1777], ["In", 0.5, 0.75, 0.1777], ["In", 0.75, 0.5, 0.1777], ["P", 0.125, 0.125, 0.1333], ["P", 0.375, 0.375, 0.1333], ["P", 0.125, 0.625, 0.1333], ["P", 0.375, 0.875, 0.1333], ["P", 0.625, 0.125, 0.1333], ["P", 0.875, 0.375, 0.1333], ["P", 0.625, 0.625, 0.1333], ["P", 0.875, 0.875, 0.1333], ["In", 0.991, 0.01, 0.0884], ["In", 0.2448, 0.2542, 0.0914], ["In", 0.9961, 0.5024, 0.09], ["In", 0.2474, 0.7579, 0.0898], ["In", 0.4953, 0.0017, 0.0878], ["In", 0.7493, 0.2501, 0.0869], ["In", 0.5011, 0.5012, 0.0899], ["In", 0.741, 0.7564, 0.0871], ["P", 0.1174, 0.3717, 0.048], ["P", 0.3654, 0.1334, 0.0439], ["P", 0.1294, 0.8961, 0.044], ["P", 0.3647, 0.6236, 0.0499], ["P", 0.6346, 0.3893, 0.0454], ["P", 0.8771, 0.1311, 0.0399], ["P", 0.6066, 0.8747, 0.0394], ["P", 0.8749, 0.631, 0.0454], ["In", 0.9902, 0.2908, 0.9923], ["In", 0.2111, 0.0512, 0.9982], ["In", 0.0248, 0.7439, 0.0088], ["In", 0.2359, 0.5006, 0.0045], ["In", 0.4733, 0.2878, 0.0106], ["In", 0.7464, 0.9987, 0.9996], ["In", 0.494, 0.7171, 0.9997], ["In", 0.767, 0.5234, 0.9907], ["Hf", 0.1133, 0.9304, 0.5926], ["O", 0.8335, 0.1329, 0.5751], ["O", 0.0005, 0.7502, 0.7654], ["O", 0.6424, 0.0353, 0.5896], ["O", 0.9379, 0.6761, 0.8786], ["Hf", 0.0387, 0.5709, 0.9307], ["O", 0.9831, 0.1737, 0.8793], ["O", 0.4981, 0.7635, 0.5197], ["Hf", 0.9433, 0.9961, 0.8514], ["Ta", 0.6004, 0.7449, 0.8486], ["O", 0.5961, 0.7026, 0.5783], ["Ta", 0.898, 0.3049, 0.8635], ["O", 0.2558, 0.8846, 0.5663], ["Hf", 0.6537, 0.5319, 0.695], ["Ta", 0.9054, 0.169, 0.7727], ["O", 0.952, 0.297, 0.8081], ["O", 0.685, 0.5062, 0.6341], ["O", 0.5012, 0.379, 0.5948], ["Hf", 0.8818, 0.8561, 0.5128], ["O", 0.6188, 0.5617, 0.8492], ["O", 0.9128, 0.8742, 0.694], ["O", 0.5722, 0.0213, 0.7658], ["O", 0.591, 0.9198, 0.6828], ["O", 0.3849, 0.4174, 0.6577], ["O", 0.1251, 0.7062, 0.574], ["Hf", 0.5251, 0.0115, 0.635], ["Ta", 0.9562, 0.7302, 0.8226], ["O", 0.1046, 0.6436, 0.823], ["O", 0.6992, 0.1329, 0.9615], ["Ta", 0.2703, 0.1621, 0.5937], ["O", 0.2418, 0.1979, 0.7844], ["O", 0.3065, 0.0282, 0.7248], ["O", 0.4335, 0.3327, 0.8376], ["O", 0.8185, 0.0879, 0.8164], ["O", 0.7467, 0.8392, 0.6036], ["O", 0.127, 0.6213, 0.9832], ["O", 0.0845, 0.1585, 0.9654], ["O", 0.2693, 0.7037, 0.5108], ["Hf", 0.7153, 0.9597, 0.7873], ["O", 0.0887, 0.9757, 0.7106], ["Hf", 0.7425, 0.6579, 0.609], ["O", 0.0885, 0.9969, 0.8909], ["O", 0.3583, 0.5967, 0.8327], ["O", 0.2066, 0.4089, 0.8188], ["O", 0.1387, 0.0915, 0.5625], ["O", 0.8547, 0.8648, 0.4529], ["O", 0.9829, 0.9931, 0.4961], ["Hf", 0.7426, 0.8489, 0.6889], ["Ta", 0.7049, 0.2793, 0.9411], ["Ta", 0.9347, 0.3808, 0.5271], ["O", 0.8452, 0.5941, 0.9387], ["O", 0.8451, 0.369, 0.5719], ["O", 0.3538, 0.2009, 0.5469], ["Hf", 0.167, 0.0676, 0.7613], ["O", 0.6102, 0.3633, 0.697], ["Ta", 0.4344, 0.6504, 0.7577], ["O", 0.3978, 0.3468, 0.4745], ["Hf", 0.6993, 0.1284, 0.5328], ["Hf", 0.0599, 0.6564, 0.6282], ["O", 0.4309, 0.5015, 0.8934], ["O", 0.5633, 0.1408, 0.681], ["Ta", 0.8491, 0.7807, 0.9244], ["O", 0.6188, 0.2796, 0.5408], ["O", 0.0118, 0.524, 0.5315], ["O", 0.3113, 0.439, 0.5566], ["O", 0.397, 0.9313, 0.6649], ["Ta", 0.1525, 0.1386, 0.9114], ["O", 0.8664, 0.2076, 0.673], ["O", 0.8059, 0.2903, 0.7508], ["O", 0.2694, 0.0685, 0.9406], ["O", 0.677, 0.4478, 0.9177], ["O", 0.7329, 0.7567, 0.5167], ["Hf", 0.5075, 0.4883, 0.945], ["O", 0.4848, 0.7541, 0.8826], ["O", 0.0281, 0.0671, 0.8013], ["Ta", 0.0446, 0.7899, 0.7144], ["O", 0.357, 0.6289, 0.5999], ["Hf", 0.4675, 0.9563, 0.7262], ["O", 0.768, 0.2449, 0.8906], ["O", 0.6392, 0.8927, 0.8353], ["O", 0.908, 0.641, 0.6062], ["O", 0.8771, 0.2211, 0.5049], ["O", 0.2775, 0.8172, 0.8767], ["O", 0.1386, 0.1596, 0.4703], ["O", 0.1827, 0.5904, 0.9026], ["Ta", 0.2037, 0.9326, 0.8519], ["O", 0.7691, 0.5189, 0.736], ["O", 0.9804, 0.0238, 0.628], ["O", 0.4765, 0.89, 0.5903], ["O", 0.7205, 0.6897, 0.6698], ["O", 0.6365, 0.6191, 0.4643], ["O", 0.938, 0.44, 0.8878], ["O", 0.5369, 0.7084, 0.7978], ["O", 0.2313, 0.9432, 0.7971], ["Ta", 0.307, 0.4778, 0.6121], ["Ta", 0.1119, 0.6473, 0.5218], ["O", 0.785, 0.406, 0.8345], ["Ta", 0.1618, 0.5337, 0.79], ["O", 0.0252, 0.4874, 0.7665], ["O", 0.6813, 0.1441, 0.4712], ["O", 0.6074, 0.5923, 0.979], ["Hf", 0.6817, 0.384, 0.5884], ["O", 0.0157, 0.6574, 0.6867], ["O", 0.5481, 0.3098, 0.9524], ["O", 0.0152, 0.7524, 0.5026], ["O", 0.8904, 0.4129, 0.4704], ["O", 0.0579, 0.8605, 0.8402], ["Ta", 0.4763, 0.4871, 0.834], ["O", 0.2347, 0.2984, 0.6125], ["O", 0.8091, 0.0734, 0.7361], ["O", 0.2026, 0.7908, 0.7127], ["O", 0.7125, 0.5421, 0.5554], ["O", 0.4052, 0.6459, 0.95], ["Hf", 0.8591, 0.4521, 0.7794], ["O", 0.3841, 0.4227, 0.9822], ["O", 0.7266, 0.7145, 0.8874], ["O", 0.9952, 0.7551, 0.9471], ["O", 0.5682, 0.0046, 0.5149], ["O", 0.8524, 0.604, 0.8134], ["O", 0.771, 0.9638, 0.538], ["Hf", 0.9372, 0.0571, 0.6859], ["O", 0.418, 0.1503, 0.6236], ["Hf", 0.3702, 0.766, 0.5634], ["O", 0.2109, 0.0375, 0.6309], ["O", 0.2787, 0.5935, 0.756], ["O", 0.0505, 0.4241, 0.9582], ["O", 0.42, 0.8062, 0.743], ["Hf", 0.503, 0.2928, 0.6507], ["O", 0.4895, 0.4979, 0.7783], ["Ta", 0.8344, 0.9923, 0.6], ["O", 0.0663, 0.305, 0.536], ["Hf", 0.7825, 0.5446, 0.8783], ["O", 0.8658, 0.9164, 0.8974], ["Hf", 0.4393, 0.3461, 0.5355], ["Hf", 0.6186, 0.8757, 0.5556], ["O", 0.7819, 0.0049, 0.6562], ["O", 0.7247, 0.8403, 0.7466], ["O", 0.8599, 0.8625, 0.818], ["Hf", 0.2798, 0.262, 0.8368], ["O", 0.1349, 0.5868, 0.4647], ["O", 0.7834, 0.8441, 0.9697], ["O", 0.1972, 0.278, 0.8905], ["O", 0.5142, 0.5039, 0.5138], ["Hf", 0.7197, 0.2203, 0.6965], ["O", 0.955, 0.8973, 0.5696], ["O", 0.8172, 0.3463, 0.9742], ["Hf", 0.237, 0.9295, 0.6788], ["O", 0.0205, 0.1631, 0.7332], ["O", 0.161, 0.5216, 0.6269], ["O", 0.5138, 0.6137, 0.7113], ["O", 0.117, 0.8255, 0.6421], ["Ta", 0.6112, 0.633, 0.523], ["Hf", 0.0414, 0.1429, 0.5161], ["O", 0.2589, 0.0901, 0.861], ["O", 0.6695, 0.2714, 0.6326], ["Hf", 0.3323, 0.6564, 0.8933]]}, "structure_after_r2scan": {"lattice_angstrom": [[11.81, 0.0, 0.0], [0.0, 11.81, 0.0], [0.0, 0.0, 33.236]], "sites_fractional": [["In", 0.988, 0.9787, 0.4347], ["In", 0.2691, 0.2548, 0.4438], ["In", 0.9966, 0.4996, 0.4327], ["In", 0.2479, 0.7139, 0.4427], ["In", 0.5466, 0.0302, 0.4492], ["In", 0.7869, 0.255, 0.446], ["In", 0.5018, 0.4799, 0.4481], ["In", 0.7396, 0.7347, 0.4387], ["P", 0.1339, 0.3694, 0.3985], ["P", 0.3918, 0.1205, 0.4035], ["P", 0.1401, 0.8651, 0.4015], ["P", 0.3862, 0.61, 0.4004], ["P", 0.6359, 0.3655, 0.4035], ["P", 0.8824, 0.1255, 0.3955], ["P", 0.6187, 0.8771, 0.4009], ["P", 0.8724, 0.6267, 0.3937], ["In", 0.0053, 0.2522, 0.3536], ["In", 0.2575, 0.0027, 0.3573], ["In", 0.0048, 0.7538, 0.3544], ["In", 0.2509, 0.5003, 0.3545], ["In", 0.5053, 0.2512, 0.3566], ["In", 0.7473, 0.9982, 0.3556], ["In", 0.498, 0.7503, 0.3559], ["In", 0.7442, 0.4943, 0.355], ["P", 0.125, 0.125, 0.3109], ["P", 0.375, 0.375, 0.3109], ["P", 0.125, 0.625, 0.3109], ["P", 0.375, 0.875, 0.3109], ["P", 0.625, 0.125, 0.3109], ["P", 0.875, 0.375, 0.3109], ["P", 0.625, 0.625, 0.3109], ["P", 0.875, 0.875, 0.3109], ["In", 0.0, 0.0, 0.2665], ["In", 0.25, 0.25, 0.2665], ["In", 0.0, 0.5, 0.2665], ["In", 0.25, 0.75, 0.2665], ["In", 0.5, 0.0, 0.2665], ["In", 0.75, 0.25, 0.2665], ["In", 0.5, 0.5, 0.2665], ["In", 0.75, 0.75, 0.2665], ["P", 0.125, 0.375, 0.2221], ["P", 0.375, 0.125, 0.2221], ["P", 0.125, 0.875, 0.2221], ["P", 0.375, 0.625, 0.2221], ["P", 0.625, 0.375, 0.2221], ["P", 0.875, 0.125, 0.2221], ["P", 0.625, 0.875, 0.2221], ["P", 0.875, 0.625, 0.2221], ["In", 0.0, 0.25, 0.1777], ["In", 0.25, 0.0, 0.1777], ["In", 0.0, 0.75, 0.1777], ["In", 0.25, 0.5, 0.1777], ["In", 0.5, 0.25, 0.1777], ["In", 0.75, 0.0, 0.1777], ["In", 0.5, 0.75, 0.1777], ["In", 0.75, 0.5, 0.1777], ["P", 0.125, 0.125, 0.1333], ["P", 0.375, 0.375, 0.1333], ["P", 0.125, 0.625, 0.1333], ["P", 0.375, 0.875, 0.1333], ["P", 0.625, 0.125, 0.1333], ["P", 0.875, 0.375, 0.1333], ["P", 0.625, 0.625, 0.1333], ["P", 0.875, 0.875, 0.1333], ["In", 0.9905, 0.0106, 0.0884], ["In", 0.2467, 0.2521, 0.0911], ["In", 0.996, 0.5027, 0.0895], ["In", 0.2475, 0.7561, 0.0892], ["In", 0.4951, 0.0009, 0.0875], ["In", 0.7485, 0.25, 0.0866], ["In", 0.4969, 0.504, 0.0892], ["In", 0.741, 0.7553, 0.0868], ["P", 0.1119, 0.3648, 0.0489], ["P", 0.3643, 0.1299, 0.0427], ["P", 0.1273, 0.8951, 0.0441], ["P", 0.3507, 0.6133, 0.0479], ["P", 0.6313, 0.3892, 0.0451], ["P", 0.8751, 0.1296, 0.0392], ["P", 0.6011, 0.8686, 0.0392], ["P", 0.8722, 0.6291, 0.0445], ["In", 0.9881, 0.2899, 0.9914], ["In", 0.208, 0.0482, 0.9977], ["In", 0.0183, 0.7478, 0.0076], ["In", 0.216, 0.4892, 0.9995], ["In", 0.4672, 0.2893, 0.0102], ["In", 0.7403, 0.9958, 0.0005], ["In", 0.4815, 0.7115, 0.9993], ["In", 0.7585, 0.5206, 0.9906], ["Hf", 0.0947, 0.949, 0.5907], ["O", 0.8041, 0.1259, 0.5715], ["O", 0.9939, 0.7395, 0.7639], ["O", 0.6147, 0.0233, 0.5904], ["O", 0.9298, 0.6696, 0.8784], ["Hf", 0.0332, 0.5749, 0.9304], ["O", 0.9942, 0.1962, 0.8864], ["O", 0.4825, 0.746, 0.524], ["Hf", 0.9292, 0.9755, 0.8481], ["Ta", 0.5938, 0.7358, 0.8457], ["O", 0.6351, 0.7265, 0.5726], ["Ta", 0.8937, 0.304, 0.8657], ["O", 0.2236, 0.881, 0.5628], ["Hf", 0.6523, 0.5266, 0.6943], ["Ta", 0.8943, 0.1632, 0.7742], ["O", 0.9436, 0.2878, 0.8102], ["O", 0.6951, 0.4986, 0.6339], ["O", 0.5008, 0.38, 0.5953], ["Hf", 0.8699, 0.8612, 0.5124], ["O", 0.6133, 0.5538, 0.848], ["O", 0.8989, 0.8799, 0.6944], ["O", 0.5563, 0.0119, 0.7643], ["O", 0.5764, 0.915, 0.6822], ["O", 0.3812, 0.4162, 0.6589], ["O", 0.1551, 0.6692, 0.5717], ["Hf", 0.5045, 0.0119, 0.6374], ["Ta", 0.9518, 0.716, 0.8216], ["O", 0.0972, 0.6287, 0.822], ["O", 0.6953, 0.1321, 0.9636], ["Ta", 0.2594, 0.1709, 0.5939], ["O", 0.2379, 0.1886, 0.7847], ["O", 0.2923, 0.0163, 0.7253], ["O", 0.4327, 0.3239, 0.8377], ["O", 0.8083, 0.0752, 0.8157], ["O", 0.765, 0.8369, 0.6195], ["O", 0.1237, 0.63, 0.9817], ["O", 0.089, 0.1605, 0.9661], ["O", 0.2593, 0.7057, 0.5058], ["Hf", 0.702, 0.9533, 0.7836], ["O", 0.0772, 0.9706, 0.7103], ["Hf", 0.7492, 0.6551, 0.6101], ["O", 0.0725, 0.9993, 0.8871], ["O", 0.3481, 0.5863, 0.8306], ["O", 0.2002, 0.3967, 0.8193], ["O", 0.1288, 0.1034, 0.5619], ["O", 0.8536, 0.8715, 0.4521], ["O", 0.977, 0.9975, 0.4976], ["Hf", 0.7315, 0.848, 0.6845], ["Ta", 0.6999, 0.2757, 0.9413], ["Ta", 0.9288, 0.3762, 0.5231], ["O", 0.8373, 0.5939, 0.9394], ["O", 0.8408, 0.362, 0.5683], ["O", 0.3431, 0.2083, 0.5474], ["Hf", 0.157, 0.0627, 0.762], ["O", 0.6067, 0.3573, 0.6957], ["Ta", 0.4247, 0.6342, 0.7561], ["O", 0.3908, 0.3488, 0.4751], ["Hf", 0.6702, 0.1176, 0.5337], ["Hf", 0.0602, 0.6596, 0.6261], ["O", 0.4251, 0.4968, 0.8921], ["O", 0.5492, 0.1379, 0.6795], ["Ta", 0.8384, 0.7762, 0.9242], ["O", 0.6069, 0.2734, 0.5406], ["O", 0.9972, 0.5248, 0.5249], ["O", 0.3073, 0.4455, 0.559], ["O", 0.3817, 0.9265, 0.6656], ["Ta", 0.1476, 0.1368, 0.9102], ["O", 0.8659, 0.2143, 0.675], ["O", 0.7977, 0.2845, 0.7523], ["O", 0.254, 0.0444, 0.9391], ["O", 0.671, 0.4459, 0.9185], ["O", 0.7437, 0.7349, 0.5046], ["Hf", 0.5005, 0.4849, 0.944], ["O", 0.4769, 0.7478, 0.8788], ["O", 0.0183, 0.0614, 0.8027], ["Ta", 0.0277, 0.7877, 0.7129], ["O", 0.3593, 0.6307, 0.6042], ["Hf", 0.4509, 0.9405, 0.7264], ["O", 0.7645, 0.2381, 0.8913], ["O", 0.6313, 0.8835, 0.832], ["O", 0.9124, 0.6423, 0.6007], ["O", 0.8884, 0.222, 0.4999], ["O", 0.2677, 0.812, 0.877], ["O", 0.1439, 0.1498, 0.4653], ["O", 0.176, 0.5868, 0.9017], ["Ta", 0.1924, 0.9274, 0.8525], ["O", 0.7619, 0.5126, 0.7367], ["O", 0.962, 0.0292, 0.6279], ["O", 0.4416, 0.8799, 0.5897], ["O", 0.7139, 0.6817, 0.6706], ["O", 0.6207, 0.6144, 0.4622], ["O", 0.931, 0.4401, 0.8902], ["O", 0.53, 0.6936, 0.7954], ["O", 0.2174, 0.9363, 0.7976], ["Ta", 0.302, 0.4822, 0.6151], ["Ta", 0.102, 0.6437, 0.5184], ["O", 0.7785, 0.402, 0.8356], ["Ta", 0.1552, 0.5188, 0.789], ["O", 0.0178, 0.4727, 0.7663], ["O", 0.6783, 0.1334, 0.4726], ["O", 0.5974, 0.5893, 0.9797], ["Hf", 0.6802, 0.3788, 0.5881], ["O", 0.994, 0.6627, 0.6818], ["O", 0.5426, 0.3068, 0.9523], ["O", 0.0065, 0.7592, 0.5095], ["O", 0.8748, 0.4137, 0.4678], ["O", 0.0492, 0.8464, 0.8406], ["Ta", 0.4707, 0.479, 0.8331], ["O", 0.2236, 0.3057, 0.6134], ["O", 0.7985, 0.071, 0.7361], ["O", 0.1854, 0.7827, 0.7071], ["O", 0.7005, 0.5367, 0.5564], ["O", 0.4005, 0.6441, 0.9473], ["Hf", 0.8505, 0.442, 0.7794], ["O", 0.3757, 0.42, 0.9811], ["O", 0.7172, 0.709, 0.8866], ["O", 0.9875, 0.7564, 0.9455], ["O", 0.5404, 0.0015, 0.5116], ["O", 0.8439, 0.5953, 0.8134], ["O", 0.7415, 0.9406, 0.5418], ["Hf", 0.9283, 0.0602, 0.6868], ["O", 0.4044, 0.1531, 0.6238], ["Hf", 0.3307, 0.7536, 0.5621], ["O", 0.1985, 0.043, 0.6305], ["O", 0.2685, 0.5769, 0.7535], ["O", 0.0569, 0.4311, 0.9619], ["O", 0.404, 0.7911, 0.7431], ["Hf", 0.4973, 0.2923, 0.6505], ["O", 0.4785, 0.4833, 0.7772], ["Ta", 0.8158, 0.9901, 0.6017], ["O", 0.068, 0.3108, 0.5309], ["Hf", 0.7758, 0.5409, 0.8781], ["O", 0.851, 0.9117, 0.8962], ["Hf", 0.432, 0.353, 0.5364], ["Hf", 0.5725, 0.8791, 0.5535], ["O", 0.7645, 0.0248, 0.6583], ["O", 0.7141, 0.8358, 0.7436], ["O", 0.8529, 0.8471, 0.8156], ["Hf", 0.2799, 0.2537, 0.8372], ["O", 0.1229, 0.5955, 0.4612], ["O", 0.7793, 0.8429, 0.9699], ["O", 0.2137, 0.272, 0.8934], ["O", 0.5118, 0.5024, 0.5139], ["Hf", 0.7133, 0.2119, 0.6934], ["O", 0.9378, 0.905, 0.5697], ["O", 0.8144, 0.3438, 0.973], ["Hf", 0.2201, 0.9269, 0.6768], ["O", 0.0115, 0.1571, 0.735], ["O", 0.1609, 0.5263, 0.6344], ["O", 0.5076, 0.6014, 0.7103], ["O", 0.1075, 0.8276, 0.6355], ["Ta", 0.6124, 0.6323, 0.5215], ["Hf", 0.0461, 0.1483, 0.511], ["O", 0.2508, 0.0844, 0.8606], ["O", 0.6652, 0.2639, 0.6317], ["Hf", 0.3254, 0.651, 0.8908]]}, "definitions": "The barrier for holes is the channel's valence edge less the insulator's, and that for electrons is the insulator's conduction edge less the channel's. By our own rule, the glass's valence edge passes over one filled level for every 20 anions, which in oxides usually puts it 0.2 to 0.7 eV under the highest, and with nitrogen can put it further. Its conduction edge passes over up to as many empty levels that are spread over fewer than ten atoms.", "run_times": ["r²SCAN and HSE06 on the channel's crystal in our DFT code (8 atoms): 28 s on 16 vCPUs (AMD EPYC).", "melt, quench and vibrations of the glass with PET-MAD, 6 runs (96 atoms): 2,324 to 2,488 s each on 4 vCPUs (AMD EPYC).", "r²SCAN relaxation of the glass in our DFT code, 6 runs (96 atoms): 133 to 468 s each on 16 vCPUs (AMD EPYC, Intel Xeon).", "levels of the glass in our DFT code, once with HSE06 and twice with dielectric-dependent PBE0, 6 runs (96 atoms): 323 to 641 s each on 16 vCPUs (AMD EPYC, Intel Xeon).", "melt and quench of the insulator on the channel with PET-MAD, 10 runs (244 atoms): 1,042 to 1,376 s each on 16 vCPUs (AMD EPYC).", "r²SCAN relaxation of the stack in our DFT code, 10 runs (244 atoms): 355 to 905 s each on 16 vCPUs (AMD EPYC, Intel Xeon)."]}